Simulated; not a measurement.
{"formula": "Co2RhIr9", "space_group": "P4/mmm", "property": "electric field gradients and quadrupole couplings", "method": {"name": "r²SCAN", "program": "dft", "known_error": "These runs use the DFT code's usual PAW data, as the ground state did."}, "notes": ["The gradients are for atoms at rest. Vzz is the tensor's principal value of largest size. A coupling is the size of eQVzz/h, for the isotope's tabulated quadrupole moment Q (Stone, IAEA, INDC(NDS)-0833, 2021). A site's number counts its element's sites in the structure's order.", "Spin–orbit coupling is left out, which can move the gradients at and beside Ir. In our tests it moved some heavy elements' by next to nothing, and Bi's in Bi₂Se₃ by over half.", "The remaining notes are on the crystal's structure and ground state.", "r²SCAN puts the magnetic metals Cr, Fe and Co too low in energy beside many of their compounds, so one that has been made can seem unstable, most of all where that element is among its competing phases.", "r²SCAN can give a metal moments that are too large, or that the real one lacks, and can choose the wrong order."], "caution": "Some of these results are doubtful; see the notes after them.", "structure": {"cell": {"a": 3.802, "c": 11.389}, "sites": [["Co", "2g", 0, 0, 0.3351], ["Rh", "1a", 0, 0, 0], ["Ir", "1c", 0.5, 0.5, 0], ["Ir", "2e", 0, 0.5, 0.5], ["Ir", "2h", 0.5, 0.5, 0.3344], ["Ir", "4i", 0, 0.5, 0.169]], "relaxed_in": "r²SCAN", "starting_structure": "a calculated one from the Alexandria database"}, "values": {"sites": {"Co": {"Vzz_1e21_V_per_m2": 0.78, "asymmetry": 0.0, "isotope": "59Co", "quadrupole_coupling_size_MHz": 7.89, "highest_NQR_line_MHz": 1.69}, "Rh": {"Vzz_1e21_V_per_m2": -1.04, "asymmetry": 0.84}, "Ir1": {"Vzz_1e21_V_per_m2": -1.61, "asymmetry": 0.18, "Vzz_axis": "along c", "isotope": "191Ir", "quadrupole_coupling_size_MHz": 31.8, "highest_NQR_line_MHz": 16.0}, "Ir2": {"Vzz_1e21_V_per_m2": -10.3, "asymmetry": 0.12, "Vzz_axis": "at right angles to c", "isotope": "191Ir", "quadrupole_coupling_size_MHz": 202, "highest_NQR_line_MHz": 101}, "Ir3": {"Vzz_1e21_V_per_m2": -8.41, "asymmetry": 0.09, "Vzz_axis": "along c", "isotope": "191Ir", "quadrupole_coupling_size_MHz": 166, "highest_NQR_line_MHz": 83.1}, "Ir4": {"Vzz_1e21_V_per_m2": -5.0, "asymmetry": 0.09, "Vzz_axis": "at right angles to c", "isotope": "191Ir", "quadrupole_coupling_size_MHz": 98.6, "highest_NQR_line_MHz": 49.4}}}, "ground_state": {"method": "r²SCAN", "program": "dft", "energy_above_hull_meV_per_atom": 35, "magnetic_order": "antiferromagnetic"}, "notes_on_the_results": {"notes": ["At Ir1, a coarser mesh of k-points changes the gradient by 22%.", "By Löwdin's projections in the DFT code, Ir2's d orbitals hold 7.92 electrons, and dxy + dx²−y² − (dxz + dyz)/2 − dz² is +0.06, with z along the axis of Vzz; Ir3's d orbitals hold 7.92 electrons, and dxy + dx²−y² − (dxz + dyz)/2 − dz² is +0.07, with z along the axis of Vzz; Ir4's d orbitals hold 7.89 electrons, and dxy + dx²−y² − (dxz + dyz)/2 − dz² is +0.05, with z along the axis of Vzz. These counts move charge from anions to cations, so they compare only between sites with like neighbours, and to about 0.03 electron. A positive imbalance makes Vzz more positive, but uneven p orbitals, which aren't counted, often outweigh it.", "The gradient at Ir1, Ir2, Ir3 and Ir4 is less sure than the known error says.", "At Co and Rh, a coarser mesh of k-points may change the gradient by up to a quarter, or by 0.04 × 10²¹ V/m² where it is small.", "The gradients are those of the magnetic state, whose order, uneven filling of the orbitals or slight distortion can give a site a gradient or an asymmetry that the structure's symmetry forbids. Where it makes a site's atoms differ, the largest is given. Vzz runs from −10.3 to −7.7 at Ir2 and from −5.00 to −4.71 at Ir4. An NQR line leaves out the hyperfine field of that order, which would split it.", "Where the asymmetry is near 1, Vzz's sign and axis say little."]}, "run_times": {"this_property": ["r²SCAN single point with electric field gradients (24 atoms, 576 k-points, spin-polarised): 1.8 min on 16 vCPUs (AMD EPYC).", "r²SCAN single point with electric field gradients on a coarser k-mesh as a check (24 atoms, 320 k-points, spin-polarised): 2.5 min on 16 vCPUs (Intel Xeon).", "r²SCAN single point (24 atoms, 320 k-points, spin-polarised): 2.8 min on 16 vCPUs (Intel Xeon).", "Together these used 1.9 vCPU-hours."]}}